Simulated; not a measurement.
{"formula": "La6Co2Rh", "space_group": "P-31m", "property": "magnetic ground state among collinear orders", "method": {"name": "r²SCAN+rVV10", "program": "dft", "known_error": "On metals of V to Ni other than oxides and halides in our tests, it told rightly whether a magnet has a net moment or is an antiferromagnet in 82 of 96, made strong magnets' net moments 14% too large on average, and gave moments to 13 of 22 that have no magnetic order. Its competing phases and elements may have used any of our builds. Put on one zero, their energies agreed within 0.13 meV per atom in nine of ten, but about one magnetic run in fifty ended in another state."}, "notes": ["r²SCAN puts the magnetic metals Cr, Fe and Co too low in energy beside many of their compounds, so one that has been made can seem unstable, most of all where that element is among its competing phases."], "values": {"magnetic_order": "none", "kind_of_order_is_decided_in_this_method": true, "net_moment_μB_per_formula_unit": 0.0}, "structure": {"cell": {"a": 7.055, "c": 6.531}, "sites": [["La", "6k", 0.3434, 0, 0.2271], ["Co", "2c", "1/3", "2/3", 0], ["Rh", "1a", 0, 0, 0]], "relaxed_in": "r²SCAN+rVV10", "starting_structure": "a calculated one from the Alexandria database"}, "ground_state": {"method": "r²SCAN+rVV10", "program": "dft", "energy_above_hull_meV_per_atom": 117}, "notes_on_the_results": {"notes": ["No lower state came from starting with parallel or opposed spins."]}}